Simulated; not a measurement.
{"series": "CCH2CH2C*, on the clean faces of conductors", "what_changes": "the face", "about": "These values are gathered from the members' own records, and the series may have further members that aren't given here. A pair of members is compared in the methods that have both. The methods disagree on it if two put it in opposite orders, each by more than any stated margin, and it's otherwise too close to tell if one is within that margin. Signs are counted likewise. A percentage is null where the mean size is within the margin. Agreement between methods doesn't show that they're right.", "quantities": [{"quantity": "the energy of 4 CH4(g) → CCH2CH2C* + 6 H2(g), in eV", "methods_and_checks": ["Plane-wave PAW DFT. rev-vdW-DF2 made the structures and vibrations, from starts that learned potentials proposed, and r²SCAN+rVV10, optB88-vdW and RPBE are single points on those structures. optB88-vdW is close kin to rev-vdW-DF2, so their agreement shows little, and RPBE has no dispersion, so it binds large fragments too weakly. A star marks what is adsorbed. Each fragment is alone in its cell on a clean face, where a film that grows is crowded and rough. Energies are electronic, with no zero-point energy unless they say so. Against 9 binding energies of H, O and small molecules on Ru, Rh and Ir, derived from measurements, the mean absolute error was 0.33 eV (29% of the mean size) in rev-vdW-DF2, 0.49 (43%) in r²SCAN+rVV10, 0.33 (29%) in optB88-vdW and 0.29 (25%) in RPBE. In rev-vdW-DF2, all of them were too strong. RPBE's error is mostly that of NH₃ and two alkanes, which it binds too weakly or not at all. In rev-vdW-DF2, 7 differences between them of over 0.2 eV (0.61 on average) were 25% off, and 100% had the right sign. So rev-vdW-DF2 missed our pass mark (0.2 eV and 25%, with differences under 50% off and 85% right in sign). Trends between faces are barely tested. No measured case had a halogen, a precursor or a large ligand, or was on Mo or a compound."], "members": [{"member": "Ir(111)", "rev-vdW-DF2": 2.62, "r²SCAN+rVV10": 2.92, "optB88-vdW": 2.77, "RPBE": 4.03}, {"member": "Ir(211)", "rev-vdW-DF2": 2.52, "r²SCAN+rVV10": 2.74, "optB88-vdW": 2.64, "RPBE": 4.02}, {"member": "Ru(0001)", "rev-vdW-DF2": 2.76, "r²SCAN+rVV10": 3.13, "optB88-vdW": 2.88, "RPBE": 4.18}], "agreement": {"margin": 0.05, "all methods but RPBE": {"on_each_member's_sign": {"agree": 3, "disagree": 0}, "on_each_pair's_order": {"agree": 3, "disagree": 0}}, "all methods": {"on_each_member's_sign": {"agree": 3, "disagree": 0}, "on_each_pair's_order": {"agree": 2, "disagree": 0, "too_close_to_tell": 1}}, "r²SCAN+rVV10 against rev-vdW-DF2": {"on_each_member's_sign": {"agree": 3, "disagree": 0}, "on_each_pair's_order": {"agree": 3, "disagree": 0}, "mean_difference": 0.297, "mean_absolute_difference_as_percent_of_the_mean_size": 11.3, "mean_absolute_difference_in_changes_between_members_as_percent_of_their_mean_size": 62.5}, "optB88-vdW against rev-vdW-DF2": {"on_each_member's_sign": {"agree": 3, "disagree": 0}, "on_each_pair's_order": {"agree": 3, "disagree": 0}, "mean_difference": 0.13, "mean_absolute_difference_as_percent_of_the_mean_size": 4.9, "mean_absolute_difference_in_changes_between_members_as_percent_of_their_mean_size": 12.5}, "RPBE against rev-vdW-DF2": {"on_each_member's_sign": {"agree": 3, "disagree": 0}, "on_each_pair's_order": {"agree": 2, "disagree": 0, "too_close_to_tell": 1}, "mean_difference": 1.44, "mean_absolute_difference_as_percent_of_the_mean_size": 54.8, "mean_absolute_difference_in_changes_between_members_as_percent_of_their_mean_size": 37.5}}}]}